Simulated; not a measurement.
{"formula": "Zr2Fe2Al", "space_group": "Immm", "property": "a calculation that gave no result", "of": {"calculation": "magnetocrystalline anisotropy", "settings": {"functional": "r2SCAN", "self-consistent": false}}, "method": {"name": "magnetocrystalline anisotropy, for the crystal as relaxed in r²SCAN", "program": "dft"}, "notes": ["The remaining notes are on the crystal's structure and ground state.", "r²SCAN puts the magnetic metals Cr, Fe and Co too low in energy beside many of their compounds, so one that has been made can seem unstable, most of all where that element is among its competing phases.", "r²SCAN can give a metal moments that are too large, or that the real one lacks, and can choose the wrong order."], "caution": "The crystal's structure or ground state is in some doubt; see the notes after the results.", "structure": {"cell": {"a": 4.057, "b": 5.248, "c": 7.9}, "sites": [["Zr", "4i", 0, 0, 0.2974], ["Fe", "4g", 0, 0.2846, 0], ["Al", "2b", 0, 0.5, 0.5]], "relaxed_in": "r²SCAN", "starting_structure": "a calculated one from the Alexandria database"}, "ground_state": {"method": "r²SCAN", "program": "dft", "energy_above_hull_meV_per_atom": 148, "magnetic_order": "antiferromagnetic"}, "notes_on_the_results": {"notes": ["The anisotropy is not settled, since the spins' response to spin–orbit coupling comes out unstable. An unstable response may be the method's fault, or the calculated collinear order may be no minimum.", "The remaining notes are on the crystal's structure and ground state.", "In its magnetic order, a distortion shifts atoms by up to 0.03 Å, which is averaged out in the structure that is given."]}, "run_times": {"this_calculation": ["r²SCAN single point with force-theorem magnetic anisotropy, stopped by an error, 3 runs (20 atoms, 147 k-points, spin-polarised): 93 s to 3.5 min each on 16 vCPUs (Intel Xeon), summing to 6.8 min."]}}